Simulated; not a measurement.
{"material": "amorphous As₂₃Ge₁₁Se₆₆", "nominal_atomic_percent": {"As": 23.0, "Ge": 11.0, "Se": 66.0}, "how_its_cells_were_made": "A learned potential (a NEP) cooled 6 melts of about 100 atoms (starting temperature 1200 K) at 0.7 K/ps, under 0.3 GPa, and another, PET-MAD, annealed them. VASP, in r²SCAN+rVV10 without spin, then relaxed each glass's atoms and volume at 0 K. The melts were cooled under a load, which was chosen to bring six trial glasses near their measured densities. So fast a quench leaves more disorder than a real glass has, and the composition may really crystallise or unmix.", "cell": "Number 5 of 6. One cell's values scatter about the glass's.", "atoms_in_the_cell": {"As": 22, "Ge": 11, "Se": 64}, "structure": {"method": "A learned potential's quench, last relaxed in r²SCAN+rVV10 by our DFT code.", "cubic_cell_side_angstrom": 14.24, "positions_angstrom": {"As": [[0.75, 9.53, 4.49], [7.64, 8.5, 4.67], [8.76, 5.3, 6.05], [9.51, 12.53, 8.75], [13.29, 8.03, 11.03], [7.09, 5.87, 2.43], [0.28, 8.41, 7.89], [4.91, 11.71, 4.74], [2.46, 0.47, 4.52], [6.46, 11.82, 13.7], [9.89, 2.81, 13.37], [10.47, 2.44, 6.68], [13.04, 9.75, 0.1], [7.35, 9.77, 11.15], [0.08, 3.48, 13.85], [0.21, 0.01, 7.45], [12.27, 4.45, 11.15], [8.73, 10.74, 1.83], [13.57, 6.42, 3.54], [10.85, 2.83, 3.32], [3.19, 4.09, 8.89], [3.1, 4.71, 1.06]], "Ge": [[2.52, 6.24, 4.18], [4.65, 6.92, 7.2], [6.69, 14.01, 7.95], [5.12, 4.16, 12.31], [3.32, 13.89, 9.44], [6.73, 7.04, 13.7], [3.22, 12.48, 12.55], [12.45, 10.91, 7.89], [2.25, 11.95, 2.02], [8.33, 8.0, 8.12], [12.33, 6.49, 13.78]], "Se": [[12.4, 4.42, 0.67], [8.76, 2.88, 2.51], [8.26, 8.74, 13.14], [7.82, 10.84, 4.06], [8.16, 2.99, 6.26], [7.88, 1.54, 12.81], [12.06, 9.8, 12.17], [8.88, 7.42, 2.94], [5.55, 3.69, 8.46], [5.24, 6.51, 11.94], [11.71, 13.73, 9.99], [11.33, 1.09, 0.24], [12.34, 4.99, 8.78], [0.66, 5.4, 5.35], [11.07, 4.63, 5.44], [8.1, 5.3, 0.32], [5.42, 4.82, 6.4], [10.85, 0.92, 4.88], [10.86, 12.14, 6.72], [6.05, 8.7, 7.95], [0.97, 9.2, 10.06], [0.25, 7.09, 12.96], [0.05, 3.77, 8.38], [3.11, 3.5, 11.2], [1.92, 14.05, 11.37], [9.32, 9.37, 9.79], [4.8, 3.19, 0.22], [2.16, 0.05, 2.11], [5.5, 0.37, 9.95], [10.85, 11.55, 2.6], [0.11, 0.74, 5.12], [11.7, 11.77, 0.43], [2.73, 12.5, 5.45], [2.36, 1.09, 7.83], [7.96, 12.01, 11.77], [8.87, 0.62, 8.53], [5.48, 7.45, 1.45], [5.45, 0.77, 6.16], [4.29, 10.87, 2.54], [4.08, 10.85, 11.0], [3.34, 11.58, 8.87], [13.21, 11.95, 9.87], [10.83, 6.24, 11.93], [6.05, 13.83, 4.25], [12.11, 8.57, 8.25], [13.32, 1.29, 13.32], [8.77, 5.71, 8.46], [1.31, 3.21, 1.67], [7.83, 12.88, 1.11], [7.18, 3.3, 11.41], [10.67, 2.67, 11.07], [4.97, 13.7, 13.57], [1.31, 7.32, 2.4], [11.64, 8.03, 1.18], [9.53, 8.49, 6.14], [3.93, 4.52, 3.33], [3.14, 6.56, 8.97], [1.87, 11.18, 14.01], [13.13, 1.51, 8.79], [0.14, 11.21, 2.95], [3.81, 7.96, 5.23], [0.41, 10.65, 6.79], [12.86, 8.47, 4.65], [7.26, 11.8, 7.6]]}}, "density": {"method": "The volume that VASP's r²SCAN+rVV10 gave after the learned potential's quench.", "known_error": "It was about 4% under the measured density in 32 chalcogenide glasses and films.", "g_per_cm3": 4.31}, "thermal_conductivity": {"method": "Calculated by the harmonic theory of Allen and Feldman, in r²SCAN+rVV10 without spin, by our plane-wave PAW DFT code. That relaxed the cell's atoms again at its volume, to 0.003 eV/Å, and found its force constants by perturbation theory, at 300 eV and Γ. They were interpolated to 4×4×4 wavevectors, with the long-ranged forces of the Born charges. A mode's diffusivity sums its couplings to the others by the heat flux, and we gave that sum's delta function a Gaussian's standard deviation of 0.39 meV, which is four spacings of the lower half of the modes. The modes have Bose–Einstein statistics, and the structure is frozen at every temperature. Anharmonicity, the long free paths of sound waves, any electrons' heat and a film's interfaces are left out.", "known_error": "It usually reads low, and it failed its check on changes. For about 35 chalcogenide glasses and films at room temperature, it gave a median of about 0.75 of the measured value, and 0.6 to 1.15 for eight in ten. Most bulk selenides read about 0.7, as did Ge₂Sb₂Te₅, the best-measured film, while one laboratory's films and two Te-rich glasses mostly read high. It followed the changes among bulk Ge–Ga–Se glasses, but among like tellurides it did worse than assuming none. Other temperatures are unchecked, and many such glasses soften or crystallise below 600 K.", "at_300_k_w_per_m_k": 0.145, "along_x_y_and_z_at_300_k_w_per_m_k": [0.155, 0.109, 0.171], "by_temperature_w_per_m_k": {"100 K": 0.129, "150 K": 0.138, "200 K": 0.142, "250 K": 0.144, "300 K": 0.145, "400 K": 0.146, "500 K": 0.147, "600 K": 0.147}}, "dielectric_response": {"method": "Perturbation theory in r²SCAN+rVV10 by our DFT code, on one shifted k-point, with the ions' part from the harmonic modes at Γ. One soft mode can dominate that part in a cell.", "known_error": "These weren't checked against measurements, and defect levels in a quenched cell's gap can inflate them. In 99 chalcogenide cells the electronic constant was a median 6% above that of a method in VASP, and the static one 9%.", "electronic_dielectric_constant": 7.39, "static_dielectric_constant": 12.8, "mean_born_charges_e": {"As": 1.94, "Ge": 2.44, "Se": -1.09}}, "run_times": ["r²SCAN+rVV10 relaxation, perturbation theory with a field and Allen–Feldman sums in our DFT code (97 atoms): 1,182 s on 16 vCPUs (AMD EPYC)."]}